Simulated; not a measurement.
{"formula": "CaLaNi6Pd2B2", "space_group": "P6/mmm", "property": "plasma frequency and Fermi velocity", "method": {"name": "r²SCAN", "program": "The DFT code and BoltzTraP2 26.3.1", "known_error": "In our tests on 28 metals, its plasma frequencies missed the measured ones by 13% in the median and were mostly too high, most of all in the magnets Fe and FeSn, at 1.7 and 2.6 times the measured."}, "notes": ["BoltzTraP2 interpolated the bands from 126 irreducible k-points. The sums over the Fermi surface are at 300 K, without spin–orbit coupling. The plasma frequency is Drude's, unscreened. All electrons are taken to have one mean free path λ, which isn't calculated. Correlations that make electrons heavier are left out."], "structure": {"cell": {"a": 5.119, "c": 7.078}, "sites": [["Ca", "1a", 0, 0, 0], ["La", "1b", 0, 0, 0.5], ["Ni", "6i", 0.5, 0, 0.19], ["Pd", "2d", "1/3", "2/3", 0.5], ["B", "2c", "1/3", "2/3", 0]], "relaxed_in": "r²SCAN", "starting_structure": "a calculated one from the Open Quantum Materials Database"}, "values": {"plasma_frequency_eV": 3.19, "rms_fermi_velocity_1e5_m_per_s": 4.65, "resistivity_times_mean_free_path_1e-16_ohm_m2": 23.3, "lowest_plasma_frequency_eV": 2.33, "highest_plasma_frequency_eV": 4.43, "resistivity_times_mean_free_path_along_best_axis_1e-16_ohm_m2": 12.5, "resistivity_times_mean_free_path_along_worst_axis_1e-16_ohm_m2": 41.5}, "ground_state": {"method": "r²SCAN", "program": "dft", "energy_above_hull_meV_per_atom": 0, "magnetic_order": "none"}, "notes_on_the_results": {"notes": ["The plasma frequency is 2.33 eV in the ab plane and 4.43 along c, with a root mean square of 3.19. On their own k-mesh, these sums have 0.24 states per eV and atom at the Fermi level.", "The resistivity times λ is 41.5 × 10⁻¹⁶ Ω m² in the ab plane and 12.5 along c, with a harmonic mean of 23.3."]}, "run_times": {"this_property": ["r²SCAN single point with band energies (12 atoms, 384 k-points, bands at 48 k-points): 20 s on 4 vCPUs (AMD EPYC).", "r²SCAN single point with band energies, 2 runs (12 atoms, 384 k-points): 12 s (bands at 126 k-points) and 24 s (bands at 320 k-points) on 16 vCPUs (AMD EPYC).", "BoltzTraP2, band interpolation and Boltzmann transport, 2 runs (12 atoms, 8 bands): 3 s (48 irreducible k-points) and 4 s (126 irreducible k-points) on 4 vCPUs (AMD EPYC).", "Together these used 11 vCPU-minutes."]}}